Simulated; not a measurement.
{"formula": "Ti2Cu3", "space_group": "P4/nmm", "property": "magnetic moments under pressure", "method": {"name": "r²SCAN, from cells of slightly less and more volume with the shape and atoms relaxed, at 0 K", "program": "dft", "known_error": "In our tests of r²SCAN on three strongly magnetic metals, the net moment's fall with pressure was within 12% of the measured one in two of them, but three times too small in YFe₂, and in 29 crystals whose d ln m/d ln V was 1 or more, another meta-GGA found no magnetic order in half, and typically differed by a factor of two in the rest."}, "notes": ["The remaining notes are on the crystal's structure and ground state.", "r²SCAN can give a metal moments that are too large, or that the real one lacks, and can choose the wrong order."], "caution": "The crystal's structure or ground state is in some doubt; see the notes after the results.", "values": {"log_moment_slope_with_log_volume": 1.4, "hydrostatic_bulk_modulus_GPa": 150}, "structure": {"origin_choice": 2, "cell": {"a": 3.119, "c": 13.92}, "sites": [["Ti", "2c", 0.25, 0.25, 0.0609], ["Ti", "2c", 0.25, 0.25, 0.6459], ["Cu", "2c", 0.25, 0.25, 0.2549], ["Cu", "2c", 0.25, 0.25, 0.4556], ["Cu", "2c", 0.25, 0.25, 0.8357]], "relaxed_in": "r²SCAN", "starting_structure": "a measured one from the Crystallography Open Database"}, "ground_state": {"method": "r²SCAN", "program": "dft", "energy_above_hull_meV_per_atom": 2, "magnetic_order": "antiferromagnetic"}, "notes_on_the_results": {"notes": ["With 2% less and more volume (steps of 0.02 in ln V), and the shape and atoms relaxed, in the same magnetic order, the pressure changes by +3.13 and −2.86 GPa, which is a bulk modulus of 150 GPa. Each 1% of volume changes a by 0.34% and c by 0.33%.", "The integral of the spin density's size, which is 0.14 μB per atom, changes by −2.68% when squeezed and by +2.94% when stretched, so d ln m/d ln V is 1.40.", "The remaining notes are on the crystal's structure and ground state.", "Learned potentials relaxed some other structures of this formula and put them higher, and DFT didn't calculate them, so one may still be lower."]}, "run_times": {"this_property": ["r²SCAN relaxation in a fixed cell, 5 runs (20 atoms, 324 k-points, spin-polarised): from 95 s to 3.4 min (both of those: 4 steps) on 16 vCPUs, summing to 12 min."]}}